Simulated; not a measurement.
{"formula": "La4MnOSe6", "space_group": "P6_3mc", "property": "dielectric response", "method": {"name": "r²SCAN finite displacements for the vibrations and the Born charges, by forces and Berry phases, and HSE06 perturbation theory for the electronic permittivity, at 0 K, in its magnetic order", "program": "dft", "known_error": "In our tests of this method on magnetic insulators in which HSE06 gave a value, most of them with a U, the electronic permittivity was typically 5% from the measured one (12 crystals, whose mean errors reached 10%), and the static one typically 7% (15, many measured at room temperature, whose mean errors reached 21%)."}, "notes": ["The indices and the reflectance, at normal incidence, hold well below the gap and above the vibrations, and the polarisability is by Clausius and Mossotti's relation. A single permittivity is a mean over directions, and the single index and the reflectance follow from the mean electronic permittivity. The principal indices are listed lowest first, and the birefringence is their spread.", "Tensors have x along a and y in the plane of a and b, and a Born tensor is that of the atom at its site's listed position, with a row for each direction of the field. An element's sites are numbered in the structure's order.", "The listed frequencies are harmonic, at Γ and transverse, with each degenerate set given once. Stability away from Γ wasn't calculated.", "The static permittivity is for a cell that keeps its shape, so it leaves out any part from a piezoelectric strain.", "The remaining notes are on the crystal's structure and ground state.", "r²SCAN can choose the wrong magnetic order, or give one to a crystal that really has none."], "caution": "Some of these results are doubtful; see the notes after them.", "values": {"static_permittivity": 22.9, "electronic_permittivity": 7.32, "ionic_permittivity": 15.6, "refractive_index": 2.71, "principal_refractive_indices": [2.696, 2.696, 2.724], "birefringence": 0.028, "reflectance_below_the_gap": 0.212, "electronic_polarisability_Å3_per_formula_unit": 48.0, "static_permittivity_tensor": [[23.1, 0, 0], [0, 23.1, 0], [0, 0, 22.4]], "electronic_permittivity_tensor": [[7.27, 0, 0], [0, 7.27, 0], [0, 0, 7.42]], "born_charges_e": [{"site": "La1", "mean": 4.53, "tensor": [[4.39, 0, 0], [0, 4.39, 0], [0, 0, 4.8]]}, {"site": "La2", "mean": 4.32, "tensor": [[4.53, -0.2, 0.24], [-0.2, 4.3, -0.14], [-0.08, 0.05, 4.12]]}, {"site": "Mn", "mean": 2.44, "tensor": [[2.09, 0, 0], [0, 2.09, 0], [0, 0, 3.15]]}, {"site": "O", "mean": -3.54, "tensor": [[-3.48, 0, 0], [0, -3.48, 0], [0, 0, -3.66]]}, {"site": "Se1", "mean": -2.67, "tensor": [[-2.7, 0.09, -0.38], [0.09, -2.6, 0.22], [-0.15, 0.08, -2.7]]}, {"site": "Se2", "mean": -2.79, "tensor": [[-2.78, 0.03, -0.05], [0.03, -2.74, 0.03], [-0.2, 0.11, -2.85]]}], "infrared_active_frequencies_cm-1": [57, 74, 81, 85, 112, 117, 119, 126, 127, 130, 133, 146, 152, 166, 171, 181, 194, 328, 339], "permittivity_that_each_adds": [2.03, 0.02, 0.0, 0.0, 1.86, 0.82, 1.2, 3.18, 4.04, 0.16, 0.17, 0.0, 0.36, 0.0, 0.12, 0.46, 0.01, 0.44, 0.7], "other_optical_frequencies_cm-1": [29, 59, 64, 68, 68, 75, 89, 104, 106, 107, 112, 116, 128, 131, 134, 148, 151, 156, 157, 158, 161, 164, 171, 173, 204, 326, 345], "highest_polar_longitudinal_frequency_cm-1": 369}, "structure": {"cell": {"a": 9.814, "c": 7.114}, "sites": [["La", "2b", "1/3", "2/3", 0], ["La", "6c", 0.1999, 0.8001, 0.4524], ["Mn", "2a", 0, 0, 0.2789], ["O", "2b", "1/3", "2/3", 0.3362], ["Se", "6c", 0.1247, 0.8753, 0.0552], ["Se", "6c", 0.47, 0.53, 0.7373]], "relaxed_in": "r²SCAN", "starting_structure": "a measured one from the Crystallography Open Database"}, "ground_state": {"method": "r²SCAN", "program": "dft", "energy_above_hull_meV_per_atom": 5, "magnetic_order": "antiferromagnetic"}, "notes_on_the_results": {"notes": ["Those differ slightly, which adds to the error of any difference between the runs, and can by itself fail a check.", "Perturbation theory here doesn't take r²SCAN with spin, so the electronic permittivity is HSE06's, on the same structure. The field's k-mesh was a little too coarse. So HSE06's response is corrected by half of the change that PBEsol+U shows from that mesh to a converged one, since HSE06's electronic permittivity changed by about that share in our tests. Uncorrected, the mean electronic permittivity is 7.17.", "Of the 15.6 that the ions add to the mean permittivity, 4.04 comes from the vibration at 127 cm⁻¹ (kinetic energy 60% Se and 39% La), 3.18 from that at 126 cm⁻¹ (59% Se and 39% La) and 2.03 from that at 57 cm⁻¹ (63% La and 36% Se). The polar vibrations' mean frequency, weighted by what each adds and taken over inverse squares, is 104 cm⁻¹.", "The lowest optical vibration's kinetic energy is 70% La and 30% Se, and the highest one's 95% O.", "For comparison, the crystal was relaxed again and calculated wholly in PBEsol, with a U of 3.9 eV on Mn. Its volume there is 4.0% smaller. Its gap on the k-mesh is then 1.95 eV. That gives a mean electronic permittivity of 9.07 and a static one of 23.3, with the lowest vibration at 30 cm⁻¹. That relaxation, and any run in PBEsol with phonons or Berry phases, count in this record's times, but not in its values.", "The remaining notes are on the crystal's structure and ground state.", "Without a U, the gap in r²SCAN of a compound with moments on an open d shell can be several times too narrow."]}, "run_times": {"this_property": ["r²SCAN finite-difference Γ-point phonons with their ground state (24 atoms, 36 k-points, spin-polarised): 27 min on 16 vCPUs (AMD EPYC).", "r²SCAN single point with Berry-phase polarisation, 19 runs (24 atoms, 36 k-points, spin-polarised): 2.9 to 9.2 min each on 16 vCPUs (AMD EPYC), summing to 86 min.", "HSE06 single point (24 atoms, 12 k-points, spin-polarised): 2.6 min on 16 vCPUs (AMD EPYC).", "HSE06 DFPT permittivity and Born charges with their ground state (24 atoms, 12 k-points, spin-polarised): 30 min on 32 vCPUs (AMD EPYC).", "PBEsol+U single point (24 atoms, 36 k-points, spin-polarised): 79 s on 4 vCPUs (AMD EPYC).", "PBEsol+U single point, 2 runs (24 atoms, 96 k-points, spin-polarised): 23 to 40 s each on 16 vCPUs (AMD EPYC).", "PBEsol+U single point with band energies, 5 runs (24 atoms, 96 k-points, spin-polarised): from 69 s (bands at 21 k-points) to 2.4 min (bands at 75 k-points) on 16 vCPUs (AMD EPYC), summing to 9.4 min.", "PBEsol+U DFPT permittivity and Born charges with their ground state (24 atoms, 12 k-points, spin-polarised): 3.9 min on 16 vCPUs (AMD EPYC).", "PBEsol+U DFPT permittivity and Born charges with their ground state (24 atoms, 36 k-points, further k-points of its own for the field's response, spin-polarised): 3.6 min on 16 vCPUs (AMD EPYC).", "PBEsol+U relaxation (24 atoms, 36 k-points, spin-polarised, 6 steps): 53 s on 16 vCPUs (AMD EPYC).", "PBEsol+U DFPT Γ-point phonons, permittivity and Born charges with their ground state (24 atoms, 36 k-points, further k-points of its own for the field's response, spin-polarised): 7.9 min on 16 vCPUs (AMD EPYC).", "Together these used 54 vCPU-hours."]}}